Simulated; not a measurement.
{"formula": "MgZrAgIn", "space_group": "Pmmm", "property": "Bader charges", "method": {"name": "r²SCAN, with Bader's analysis of the density", "program": "our DFT code", "known_error": "In our tests on over 100 crystals, our DFT code's and VASP's mean charges of an element differed by 0.01 e in the median, and by about 0.3 e at most, in perchlorates, where our DFT code's match a calculation with all the electrons."}, "notes": ["A Bader charge is not an oxidation state: in a salt it's usually smaller, and in an alloy it also counts how the atoms share the space.", "Our own script averages the atoms' charges, and gives any maximum of the density on a bond between two like atoms of a non-metal or metalloid to those atoms.", "Electrons between the atoms, as in an electride, count as an atom's unless the density has a maximum there."], "values": {"mean_charges_e": {"Mg": 1.48, "Zr": 1.13, "Ag": -1.36, "In": -1.25}, "mean_basin_volumes_Å3": {"Mg": 6.9, "Zr": 18.2, "Ag": 27.8, "In": 29.4}}, "structure": {"cell": {"a": 4.072, "b": 4.359, "c": 4.635}, "sites": [["Mg", "1a", 0, 0, 0], ["Zr", "1g", 0, 0.5, 0.5], ["Ag", "1f", 0.5, 0.5, 0], ["In", "1d", 0.5, 0, 0.5]], "relaxed_in": "r²SCAN", "starting_structure": "a calculated one from the Alexandria database"}, "ground_state": {"method": "r²SCAN", "program": "our DFT code", "energy_above_hull_meV_per_atom": 105, "magnetic_order": "none"}, "run_times": {"this_property": ["Our DFT code, r²SCAN single point with Bader charges (4 atoms, 2,640 k-points): 48 s on 4 vCPUs (Intel Xeon)."]}}